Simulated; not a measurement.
{"fragment": "SiH3SiH2", "formula": "Si2H5", "covered_by": "Ru*, 16 in the cell, or 16.5 a nm²", "face": "CsCl-type RuSi(110)", "about": "Part of a network of reactions for the thermal atomic layer deposition of RuSi on itself. The slab was cut from the crystal at rev-vdW-DF2's lattice (a = 2.931 Å), and is 6.3 Å thick, with its lowest 50% of atoms held and Ru and Si outermost. In rev-vdW-DF2 it had the lowest surface energy of 8 endings of 5 low-index faces that aren't polar, each in its smallest cell, at chemical potentials midway between those of the film's equilibria with its two neighbouring solids. In rev-vdW-DF2's tests of this slab with Cl, CO and an adatom, a finer k-mesh than the energies' moved an energy of adsorption by up to 0.03 eV (1.5%), a wider cell (where the site was the same) by 0.02 eV (1.1%), and more held layers by 0.04 eV (2.2%), where the percentages are of those energies' mean size. The film is taken to be this form of the crystal, though it may grow in another, or be amorphous.", "method": "Plane-wave PAW DFT in our DFT code. rev-vdW-DF2 made the structures and vibrations, from starts that learned potentials proposed, and r²SCAN+rVV10, optB88-vdW and RPBE are single points on those structures. optB88-vdW is close kin to rev-vdW-DF2, so their agreement shows little. RPBE has no dispersion, so it binds large fragments too weakly, to the slab and to each other. A star marks what is adsorbed. Energies are electronic, with no zero-point energy unless they say so. PET-MAD ran with D3 dispersion. The slab is Ru32Si32, with its lowest 32 atoms held, in a cell of 0.97 nm² by 25 Å, with a dipole correction. Its k-mesh is 2×2 shifted for structures and 3×3 for energies, which are extrapolated from a Gaussian smearing of 0.2 eV. Each energy had a search for lower electronic states. rev-vdW-DF2's also tested for a magnet, and the other methods have spin only where it found one. But r²SCAN+rVV10, which favours magnets, was tried with spin on this layer in any case. In a bond or a structure the slab's atoms are marked (s) and the layer's (l), and z is from the slab's highest atom under the layer alone. Atoms count as bonded within 1.22 times the sum of their covalent radii plus 0.1 Å, and hollows of different stacking aren't told apart. Wavenumbers are with the slab held still, so by the reduced mass the stretch of a bond to one of its atoms is too low, by up to about half where that atom is much the lighter. The layer is held still too, so the stretch of a heavy atom's bond to one of its light atoms can be several times too low. The layer serves as the surface. Its atoms stay near their places in the lowest arrangement found in which all touch the slab, and none of the slab's moves by over about 1.8 Å. Each energy is taken against that layer alone. Whatever the equation names is added to the whole layer. Whether such a layer would form, or last at a process's temperature, isn't tested here.", "the_layer_alone_in_rev-vdW-DF2": {"copies_by_their_bonds": {"Ru to 2 Ru and 2 Si": 8, "Ru to 2 Ru": 8}, "contacts_of_bonding_length_between_copies": {"Ru–Ru": 44}}, "known_errors": ["Against 9 binding energies of H, O and small molecules on Ru, Rh and Ir, derived from measurements, the mean absolute error was 0.33 eV (29% of the mean size) in rev-vdW-DF2, 0.49 (43%) in r²SCAN+rVV10, 0.33 (29%) in optB88-vdW and 0.29 (25%) in RPBE. In rev-vdW-DF2, all of them were too strong. RPBE's error is mostly that of NH₃ and two alkanes, which it binds too weakly or not at all. In rev-vdW-DF2, 7 differences between them of over 0.2 eV (0.61 on average) were 25% off, and 100% had the right sign. So rev-vdW-DF2 missed our pass mark (0.2 eV and 25%, with differences under 50% off and 85% right in sign). Trends between faces are barely tested. No measured case had a halogen, a precursor or a large ligand, or was on Mo or a compound.", "That check is of clean faces. Among spectators only two values were checked, water's binding among O on Ru and CO's barrier to burning among O on Rh (with 0.44 of a layer, against the measured 0.5), and the mean absolute error was 0.18 eV (20% of the mean size) in rev-vdW-DF2, 0.33 (37%) in r²SCAN+rVV10, 0.18 (21%) in optB88-vdW and 0.27 (30%) in RPBE. These are too few for a pass.", "A lower arrangement may exist. A fragment that is no step's reactant has seldom had such a start.", "Of 161 random states and tops on covered faces, a search twice as long from another seed found one lower by over 0.1 eV for 29 (18%), by 1.12 eV at most, and only a higher one for 25. It found one for 1 of the 2 that had none.", "In 14 random cases with no spin in the narrower cells, VASP's r²SCAN+rVV10 gave the saddles' heights over their two ends within 0.008 eV of this program's on average (1.0% of their mean size), and 0.04 eV at worst."], "search": "The learned potential PET-MAD relaxed 40 starts. Another learned potential relaxed the lowest again, with more starts. DFT relaxed 3 of the proposed structures.", "reaction": "2 SiH4(g) → SiH3SiH2* + 1.5 H2(g)", "its_energy_eV": {"covered": {"rev-vdW-DF2": -2.34, "r²SCAN+rVV10": -2.67, "optB88-vdW": -2.21, "RPBE": -1.55, "range": "1.12 eV, 51% of their mean size (0.46 eV without RPBE)", "signs": "agree"}, "clean": {"rev-vdW-DF2": -2.38, "r²SCAN+rVV10": -2.55, "optB88-vdW": -2.12, "RPBE": -1.42}}, "rise_from_the_clean_face_eV": {"rev-vdW-DF2": 0.05, "r²SCAN+rVV10": -0.12, "optB88-vdW": -0.09, "RPBE": -0.13, "range": "0.18 eV, of values near zero (0.17 eV without RPBE)", "signs": "differ"}, "in_rev-vdW-DF2": {"bonded": "Si to 2 Ru; H to 1 Ru", "bonded_on_the_clean_face": "Si to 2 Ru and 2 Si; Si to 2 Ru; H to 1 Ru", "bonds_to_the_slab_Å": {"Si1–Ru(l)": [2.35, 2.4], "H2–Ru(l)": [1.69]}, "own_bonds_Å": {"Si1–H2": 1.8, "Si1–H3": 1.51, "Si1–Si4": 2.36, "Si4–H5": 1.49, "Si4–H6": 1.5, "Si4–H7": 1.5}, "bader_charge_e": 0.28, "bader_charges_e": {"Si1": 1.2, "H2": -0.33, "H3": -0.62, "Si4": 1.96, "H5": -0.64, "H6": -0.64, "H7": -0.65}, "work_function_eV": {"the_layer_alone": 5.37, "with_it": 5.14}, "wavenumbers_cm-1": "32 55 88 95 179 279 298 422 441 474 552 653 775 823 898 904 1669 2057 2100 2132 2152", "structure_Å": "Si1 0.00 0.00 4.26; H2 0.41 1.72 3.95; H3 1.15 -0.58 5.04; Si4 -1.72 0.61 5.76; H5 -2.27 -0.63 6.39; H6 -1.24 1.53 6.83; H7 -2.82 1.30 4.99; Ru(l) 0.58 1.30 2.33; Ru(l) -0.98 -0.89 2.32"}, "doubts": ["Some of these results are doubtful; see the notes after them."], "notes_on_the_results": {"doubts": ["SiH3SiH2* has a moment in r²SCAN+rVV10 that differs from rev-vdW-DF2's by over 2 μB, so that energy may include the slab's own magnetism.", "SiH3SiH2* had the program's warning on its electronic state: lower energy magnetic state, saddle point, unconfirmed state.", "In rev-vdW-DF2 2 of 3 starts of SiH3SiH2* didn't stay as they were. The lowest of those became SiHSiH* + 3 H*, 3.34 eV below the given state, which may be short-lived.", "SiH3SiH2* on the clean face is 0.63 eV higher in rev-vdW-DF2 in the lowest pose found with no bond past the usual limit.", "In rev-vdW-DF2 1 of 6 starts of SiH3SiH2* on the clean face didn't stay as they were. The lowest of those became SiH2SiH2* + H*, 0.37 eV above the given state, which may be short-lived.", "The layer alone has a moment in r²SCAN+rVV10 that differs from rev-vdW-DF2's by over 2 μB, so that energy may include the slab's own magnetism.", "The layer alone had the program's warning on its electronic state: lower energy magnetic state, saddle point, unconfirmed state."]}, "run_times": ["a search for a fragment's layers with the learned potential PET-MAD (84 atoms): 1,444 s on 16 vCPUs (AMD EPYC).", "anneals by molecular dynamics, and relaxations with a learned potential, and not DFT (80 atoms): 125 s on one shared H100.", "relaxations with a learned potential, and not DFT, 2 runs (80 to 87 atoms): 1 to 14 s each on one shared H100.", "rev-vdW-DF2 relaxation of a slab in our DFT code, 7 runs (80 to 87 atoms): 133 to 279 s each on 16 vCPUs (AMD EPYC, Intel Xeon).", "rev-vdW-DF2 single point on a slab in our DFT code, with a search for lower electronic states, 4 runs (80 to 87 atoms): 61 to 707 s each on 16 vCPUs (AMD EPYC, Intel Xeon).", "a search for a fragment's poses with the learned potential PET-MAD (87 atoms): 327 s on 16 vCPUs (Intel Xeon).", "r²SCAN+rVV10 single point on a slab in our DFT code, with a search for lower electronic states, 4 runs (80 to 87 atoms): 124 to 2,861 s each on 16 vCPUs (AMD EPYC).", "optB88-vdW single point on a slab in our DFT code, with a search for lower electronic states, 2 runs (80 to 87 atoms): 104 to 118 s each on 16 vCPUs (Intel Xeon).", "RPBE single point on a slab in our DFT code, with a search for lower electronic states, 2 runs (80 to 87 atoms): 28 to 57 s each on 16 vCPUs (AMD EPYC, Intel Xeon).", "rev-vdW-DF2 force constants of an adsorbate by finite differences in our DFT code, 2 runs (87 atoms): 325 to 509 s each on 16 vCPUs (AMD EPYC, Intel Xeon)."]}